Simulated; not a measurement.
{"formula": "CaLa4Ru2", "space_group": "P2_1/m", "property": "relaxed structure and formation energy", "method": {"name": "r²SCAN", "program": "dft", "known_error": "On alloys and other crystals with few anions or none in our tests, it missed measured formation enthalpies by 0.05 eV per atom and volumes by 1.5% on average. Its competing phases and elements may have used any of our builds. Put on one zero, their energies agreed within 0.13 meV per atom in nine of ten, but about one magnetic run in fifty ended in another state."}, "notes": ["A learned potential took the relaxation's first steps, and DFT finished it. No distortion of lower symmetry was looked for, except any that an order of spins or orbitals brings, so the crystal may be unstable against one.", "The hull is built from a list of measured and predicted phases of these elements, in the same method. Most of those were relaxed by a learned potential and then loosely by DFT, which in a few left the potential's cell as it was.", "In our tests the cohesive energies of 22 transition metals missed by 0.4 eV per atom on average, and a compound carries its elements' errors in proportion.", "The states at the Fermi level are averaged over about 0.1 eV.", "A label such as La1 counts that element's sites, in the structure's order.", "The formation energy is relative to fcc Ca, double hcp La and hcp Ru.", "Our list of phases has no other structure of this formula, so none was compared."], "caution": "Some of these results are doubtful; see the notes after them.", "values": {"formation_energy_eV_per_atom": -0.196, "energy_above_hull_meV_per_atom": 78, "cohesive_energy_eV_per_atom": 4.54, "band_gap_eV": 0.0, "states_at_fermi_level_per_eV_per_atom": 0.64, "unenhanced_sommerfeld_coefficient_mJ_per_K2_per_mol_of_atoms": 1.52, "density_g_per_cm3": 5.95, "volume_Å3_per_atom": 31.82, "magnetic_order": "ferromagnetic", "kind_of_order_is_decided_in_this_method": false, "net_moment_μB_per_formula_unit": 0.57, "dimensions_of_bonding": 3, "is_polar": false, "nearest_neighbours_Å": {"La–Ru": 2.46, "Ca–Ru": 3.1}, "neighbours": {"Ca": "3 Ru (1 at 3.10 and 2 at 3.64 Å) and 8 La at 3.70 to 3.97 Å", "La1": "4 Ru (1 at 2.46, 1 at 3.50 and 2 at 3.86 Å), 5 La (2 at 3.61, 1 at 3.65 and 2 at 3.66 Å) and 3 Ca (1 at 3.70 and 2 at 3.92 Å)", "La2": "2 Ru at 2.50 and 3.24 Å (150° apart), 1 La at 3.65 Å and 1 Ca at 3.97 Å", "La3": "4 Ru (1 at 2.49 and 3 at 3.10 to 3.37 Å), 8 La at 3.50 to 4.20 Å and 2 Ca at 3.70 and 3.88 Å", "Ru1": "6 La (2 at 2.46 to 2.50 and 4 at 3.10 to 3.37 Å, the nearest two 95° apart) and 2 Ca at 3.64 Å", "Ru2": "6 La (2 at 2.49 and 4 at 3.24 to 3.50 Å, the nearest two 89° apart) and 1 Ca at 3.10 Å"}, "lowest_mixture_of_other_formulas": [{"formula": "La2Ru", "space_group": "Pnma", "share_of_atoms": 0.857, "formation_energy_eV_per_atom": -0.319, "structure_is_from": "OQMD"}, {"formula": "Ca", "share_of_atoms": 0.143}], "energy_above_that_mixture_meV_per_atom": 78}, "structure": {"cell": {"a": 7.515, "b": 7.023, "c": 9.016, "beta": 110.54}, "sites": [["Ca", "2e", 0.2298, 0.25, 0.2091], ["La", "2e", -0.0066, 0.25, 0.7728], ["La", "2e", 0.6699, 0.25, -0.0059], ["La", "4f", 0.2851, -0.0005, 0.5838], ["Ru", "2e", 0.6469, 0.25, 0.7108], ["Ru", "2e", 0.9244, 0.25, 0.3678]], "relaxed_in": "r²SCAN", "before_relaxation": {"source": "a calculated one from the Alexandria database", "space_group": "P2_1/m", "cell": {"a": 7.593, "b": 7.005, "c": 8.976, "beta": 114.9}, "sites": [["Ca", "2e", 0.2379, 0.25, 0.2173], ["La", "2e", 0.006, 0.25, 0.776], ["La", "2e", 0.6936, 0.25, 0.0089], ["La", "4f", 0.2937, 0.0038, 0.5861], ["Ru", "2e", 0.634, 0.25, 0.6645], ["Ru", "2e", 0.9204, 0.25, 0.3337]]}}, "notes_on_the_results": {"notes": ["Without a learned potential's first steps, DFT ends in a similar structure, which isn't clearly lower.", "The magnetic order is undecided, since a rougher run with opposed spins, which are slight within the atomic spheres, ended near or below parallel spins and wasn't followed up. DFT often gives a metal weak moments that the real one lacks, so this one's may not be real."]}, "run_times": {"relaxation_and_ground_state": ["The learned potential PET-MAD, first guess at the structure, which DFT may not use (14 atoms): 14 s on 4 vCPUs (Intel Xeon).", "r²SCAN single point, 4 runs (14 atoms): from 15 s (72 k-points, light settings) to 64 s (24 k-points, spin-polarised) on 4 vCPUs (Intel Xeon), summing to 2.4 min.", "r²SCAN single point, 14 runs: from 12 s (14 atoms, 72 k-points, spin-polarised, light settings) to 2.9 min (28 atoms, 40 k-points, spin-polarised, light settings) on 16 vCPUs, summing to 12 min.", "r²SCAN relaxation, 5 runs (14 atoms): from 23 s (100 k-points, 9 steps) to 98 s (96 k-points, spin-polarised, 15 steps) on 16 vCPUs, summing to 5.5 min.", "r²SCAN single point with band energies (14 atoms, 216 k-points, bands at 180 k-points, spin-polarised): 2.9 min on 16 vCPUs (Intel Xeon).", "Together these used 5.7 vCPU-hours."]}}